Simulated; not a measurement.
{"title": "A matched pair for the selective deposition of HfO₂: HfI₄, with butanal as the inhibitor, on Ru(0001) and on HfO₂", "precursor": "HfI₄ [hafnium tetraiodide]", "inhibitor": "butanal", "co-reactant": "H₂O [water]", "series": ["Selective deposition: each precursor, after butanal, on two surfaces. The first is bare Ru(0001), and the second is amorphous HfO₂ with 6.7 OH per nm²", "Selective deposition: HfI₄ [hafnium tetraiodide], after each inhibitor, on two surfaces. The first is bare Ru(0001), and the second is amorphous HfO₂ with 6.7 OH per nm²"], "method": "Plane-wave PAW DFT, on periodic slabs. Learned potentials quenched any glass and proposed the poses and paths, and r²SCAN+rVV10 refined the lowest, so it gives the structures, bond lengths and charges. The other functionals' energies are single points on those structures, with hybrids only where the slab has a gap. A lower pose or path may exist, and only a few sorts of first reaction were searched. On a layer those were up to three sorts at what is left of the surface, and one attack on the inhibitor.", "known_errors": "Such calculations failed our test of whether they predict a measured selectivity. A kinetic rule, which we fixed beforehand, turned their energies into a call of growth on one surface, on the other, or with no selectivity. It was right for 22 of 50 published cases (44%), where always saying “no selectivity” is right for 25. Of the 25 selective cases it got 6 and had 3 backwards, and it called 9 of the other 25 selective. Where all the functionals agreed it was right for 19 of 38. On 24 further cases it got 11, as does that same guess. This tests the slabs, the energies and that rule together, and says nothing of any one energy's accuracy. The simpler comparisons of rates that are given here weren't tested themselves, and neither they nor the methods' agreement should be read as a forecast of whether or where a film grows. Each surface is one small, ideal patch, which is taken to stay as it is. A rate is that of the most reactive site that was found, however scarce, so a face with few such sites can seem as reactive as one with many. Steps, grain boundaries, dirt, later reactions, the precursor's decomposition in the gas and the growth of nuclei are left out, so a ratio of first steps' rates isn't a film's selectivity. This method's transition states missed our check against measurements: r²SCAN+rVV10 put 18 of 19, mostly of small molecules on silicon and metals, lower against the gas than experiments do, and was off by 0.38 eV on average (76% of their mean size, or 3.7 decades in a rate at 250 °C), and rev-vdW-DF2 by 0.30 eV (59%). A second check judged r²SCAN+rVV10's mean errors by pass marks that we fixed beforehand. Its measurements are mostly of small molecules, and its desorptions mostly of weakly bound ones, near 200 K. The 55 free-energy barriers to desorption from metals were 22% off, mostly too high, which passes, but is no better than guessing one value for all (rev-vdW-DF2 was 30% off, mostly too low, and misses). Without Au and Ag r²SCAN+rVV10's error is 32%, which would miss. The 31 on bare oxides and graphite were 18% off, which passes (rev-vdW-DF2 was 29% off, and misses). The 20 prefactors of desorption were 1.5 decades off, mostly too high, which only just passes, but is no better than guessing one value for all. The 16 free-energy barriers to a first reaction on metals were 26% off, mostly too low, which misses (rev-vdW-DF2 was 26% off, mostly too low, and misses). The 14 free-energy barriers to a layer's decomposition on metals were 51% off, mostly too high, which misses, and is no better than guessing one value for all (rev-vdW-DF2 was 50% off, and misses). The worst was four times too high, in a perfect layer that left its fragments no free site, and 3 more layers gave no value. The 10 chances that a precursor reacts at a collision were 4.2 decades off, too high in 8, which misses, and is no better than guessing one value for all (rev-vdW-DF2 was 4.0 decades off, too high in 8, and misses). About half of those references are our estimates from the dose that saturates a face, whereas the calculation is for its best site. The 12 chances that H₂ or CH₄ reacts at a collision with a metal were 1.6 decades off, too high in 12, which passes (rev-vdW-DF2 was 1.0 decades off, too high in 10, and passes). The 43 full layers' densities were 27% off, which misses. On metals the outcome was right for 42 of 43 molecules that react on heating, and 18 of 27 that leave whole, which misses. Another 5 of its slowest cases hadn't ended. No rate was checked for a precursor of Mo, Ru or Hf, on a native oxide, or for any precursor on a layer.", "definitions": "Energies are electronic ones, in eV, with no zero-point term. A binding energy, a top and a reaction energy count from the surface and the molecule apart, and are negative where they lie lower. A reaction's top is its highest saddle, or what stands in for one, and its products may lie higher still. Its barrier is that top above the whole molecule's bound state, as it's given. No barrier was searched between that state and the gas or a path's start, so the desorption barrier is taken as the binding's size. A reaction's values are those of the site where its path was followed, and its product may lie lower at another. A table of the fastest reaction's rates takes each method's own fastest at each temperature. But on a layer each reaction's way in from the gas was followed too, and gives the top where it's the harder step. A layer's loss counts from the intact layer, with any co-reactant apart. It's that of one of the better-held molecules, so a weaker one may go sooner, and the last ones later. A method that has no value for it is given r²SCAN+rVV10's in the fates. Those and the uptakes are a freshly dosed layer's, before any co-reactant. A star marks what is bound to the surface, and ·H a molecule or ligand that has taken up a hydrogen.", "rates": {"about": "Rates are by transition-state theory, from each named method's energies on r²SCAN+rVV10's structures, with a value for each temperature. The spread is the range of the methods' logarithms. rev-vdW-DF2 and optB88-vdW are close kin, so their agreement shows little. Gases are ideal, with their translation, rigid rotation, symmetry number and spin. Calculated vibrations are r²SCAN+rVV10's harmonic ones, of the whole molecule and of the surface's light atoms that it engages. A small imaginary one counts as real, and any under 50 cm⁻¹ is raised to that. Vibrations from the clean face are r²SCAN+rVV10's harmonic ones for the same sort of state without the inhibitor, so they leave out any entropy that crowding takes. Estimated vibrations come from a rule of ours, which turns a gas's rigid motions into soft vibrations and is fitted to calculated ones, so their prefactors are only typical ones. On 919 calculated states, most of them outside that fit, it misses the free energy's thermal part by 12% on average (about 13-fold in a rate at 280 °C), and by far more with bulky ligands, so it's shifted to match a like calculated state where there is one. Every site is taken to cover 0.2 nm², to match the calculated one, to ignore its neighbours and to trap each molecule that strikes it while it's empty. Desorption follows from that by detailed balance. “At once” marks a constant over kT/h, about 10¹³ s⁻¹, where this theory fails and no spread is given. A reaction's rate is how fast an unreacted site is converted for good, if that were its only reaction. A product can fall back until its by-product leaves, or until a further step uses it up, which is assumed to take a second. Only the time that a site spends unreacted is counted, unless a reaction's note says otherwise, so a rate can exceed that step's. A layer's group that leaves as a molecule counts as lost only once it's in the gas. An H atom that splits off an arriving molecule on a metal is assumed not to return. The rate includes the wait for a molecule, so it can't exceed the collisions, and methods that all reach that limit may still differ on the barrier. Tunnelling, other conformers and a weakly bound molecule's free gliding are left out, so the spread isn't the whole error. These are single steps on an ideal face, and not rates of growth.", "celsius": [150, 250, 350], "pressures_Pa": {"precursor": 10, "inhibitor": 100, "co-reactant": 100}}, "surfaces": {"Ru(0001)": {"is": "bare Ru(0001)", "work_function_eV": {"r²SCAN+rVV10": 5.15}}, "HfO₂": {"is": "amorphous HfO₂ with 6.7 OH per nm²", "note": "This is one patch of 1.2 nm² of one glass, whose sites differ from each other and from other patches'.", "slab's_band_edges_from_the_vacuum_eV": {"r²SCAN+rVV10": {"highest_filled": -5.69, "lowest_empty": -1.4}, "HSE06-D3(BJ)": {"highest_filled": -6.39, "lowest_empty": -1.07}}}}, "precursor_on_the_clean_surfaces": {"Ru(0001)": {"cell": "1.01 nm², 64 atoms before the gas, 3×3 k-points and 510 eV", "whole_molecule": {"held_by": "4 bonds between its Hf and the face's Ru and 10 bonds between its I and the face's Ru", "shortest_distances_Å": {"its Hf to the face's Ru": 2.44, "its I to the face's Ru": 2.74}, "its_most_stretched_bond": "Hf–I, by 19%", "bader_charge_of_the_bound_molecule_e": 0.06, "binding_energy_eV": {"r²SCAN+rVV10": -5.67, "rev-vdW-DF2": -5.01, "optB88-vdW": -4.68, "spread": "0.99 eV (17%)"}, "vibrations": "calculated", "desorption": {"log10_prefactor_per_second_at_250_C": 17.5, "log10_rate_constant_per_second": {"r²SCAN+rVV10": [-48.7, -36.0, -27.4], "rev-vdW-DF2": [-40.9, -29.7, -22.1], "optB88-vdW": [-36.9, -26.5, -19.4], "spread": [11.8, 9.5, 8.0]}}}, "fastest_reaction_by_r²SCAN+rVV10_at_250_C": {"equation": "HfI₄ → HfI₃* + I*", "doubts": ["Some of these results are doubtful; see the notes after them."], "sort": "scission of its Hf–I bond", "lengths_at_its_top_Å": {"Hf–I, parting": 3.47}, "bader_charge_of_the_gas's_atoms_at_its_end_e": 0.1, "reaction_energy_eV": {"r²SCAN+rVV10": -5.75, "rev-vdW-DF2": -5.07, "optB88-vdW": -4.72, "spread": "1.03 eV (18%)"}, "vibrations": "calculated", "log10_prefactor_per_second_at_250_C": 12.1, "notes_on_the_results": {"doubts": ["By r²SCAN+rVV10 at 250 °C its product mostly falls back, so its rate rests on the assumed further step, and would be higher if that is quicker, as when its parts move apart on the metal or one of them desorbs.", "Its reaction energy is that of a lower form of the product, to which no way was calculated."]}}}, "HfO₂": {"cell": "1.19 nm², 105 atoms before the gas, 1×1 k-points and 540 eV", "whole_molecule": {"held_by": "2 bonds between its Hf and the face's O, 1 bond between its I and the face's Hf and 1 hydrogen bond between its I and the face's H", "shortest_distances_Å": {"its Hf to the face's O": 2.12, "its I to the face's Hf": 3.34, "its I to the face's H": 2.65}, "its_most_stretched_bond": "Hf–I, by 9%", "bader_charge_of_the_bound_molecule_e": -0.06, "binding_energy_eV": {"r²SCAN+rVV10": -2.93, "rev-vdW-DF2": -2.4, "optB88-vdW": -2.66, "HSE06-D3(BJ)": -3.43, "ωB97M-V": -3.24, "spread": "1.03 eV (35%)"}, "vibrations": "calculated", "desorption": {"log10_prefactor_per_second_at_250_C": 18.2, "log10_rate_constant_per_second": {"r²SCAN+rVV10": [-15.3, -8.9, -4.6], "rev-vdW-DF2": [-9.0, -3.8, -0.3], "optB88-vdW": [-12.1, -6.3, -2.4], "HSE06-D3(BJ)": [-21.3, -13.7, -8.6], "ωB97M-V": [-19.0, -11.9, -7.1], "spread": [12.3, 9.9, 8.3]}}}, "fastest_reaction_by_r²SCAN+rVV10_at_250_C": {"equation": "O–H* + HfI₄ → O–HfI₃* + HI", "sort": "exchange of its I with the face's O–H", "lengths_at_its_top_Å": {"O–H, parting": 1.58, "H–I, forming": 1.71, "Hf–O, forming": 1.9}, "reaction_energy_with_the_by_product_in_the_gas_eV": {"r²SCAN+rVV10": -1.89, "rev-vdW-DF2": -1.6, "optB88-vdW": -1.78, "HSE06-D3(BJ)": -2.25, "ωB97M-V": -2.11, "spread": "0.65 eV (34%)"}, "desorption_barrier_of_the_by_product_eV": {"r²SCAN+rVV10": 0.52, "rev-vdW-DF2": 0.42, "optB88-vdW": 0.55, "HSE06-D3(BJ)": 0.69, "ωB97M-V": 0.59, "spread": "0.27 eV (52%)"}, "vibrations": "calculated and estimated", "log10_prefactor_per_second_at_250_C": 12.4}, "other_reactions": [{"equation": "HfI₄ → HfI₃* + I*", "r²SCAN+rVV10": {"reaction_energy_eV": -2.54}, "notes_on_the_results": {"doubts": ["At 250 °C its product mostly falls back."]}}]}}, "inhibitor_on_the_clean_surfaces": {"Ru(0001)": {"cell": "1.01 nm², 64 atoms before the gas, 3×3 k-points and 540 eV", "whole_molecule": {"held_by": "2 bonds between its C and the face's Ru, 2 bonds between its O and the face's Ru and 1 bond between its H and the face's Ru", "shortest_distances_Å": {"its C to the face's Ru": 2.16, "its O to the face's Ru": 2.12, "its H to the face's Ru": 1.82}, "its_most_stretched_bond": "C–O, by 12%", "bader_charge_of_the_bound_molecule_e": -0.56, "binding_energy_eV": {"r²SCAN+rVV10": -1.67, "rev-vdW-DF2": -1.35, "optB88-vdW": -1.28, "spread": "0.39 eV (23%)"}, "vibrations": "calculated", "desorption": {"log10_prefactor_per_second_at_250_C": 18.3, "log10_rate_constant_per_second": {"r²SCAN+rVV10": [-1.5, 4.8], "rev-vdW-DF2": [2.2, 5.3, 7.4], "optB88-vdW": [3.1, 6.0, 8.0]}}}, "fastest_reaction_by_r²SCAN+rVV10_at_250_C": {"equation": "butanal → C₄H₇O* + H*, by C–H scission", "doubts": ["Some of these results are doubtful; see the notes after them."], "sort": "scission of one of its C–H bonds", "lengths_at_its_top_Å": {"C–H, parting": 1.49}, "bader_charge_of_the_gas's_atoms_at_its_end_e": -0.89, "reaction_energy_eV": {"r²SCAN+rVV10": -2.26, "rev-vdW-DF2": -1.88, "optB88-vdW": -1.74, "spread": "0.52 eV (23%)"}, "vibrations": "calculated", "log10_prefactor_per_second_at_250_C": 13.0, "notes_on_the_results": {"doubts": ["Its reaction energy is that of a lower form of the product, to which no way was calculated."]}}}, "HfO₂": {"cell": "1.19 nm², 105 atoms before the gas, 1×1 k-points and 540 eV", "whole_molecule": {"held_by": "1 bond between its O and the face's Hf", "shortest_distances_Å": {"its O to the face's Hf": 2.38}, "bader_charge_of_the_bound_molecule_e": 0.0, "binding_energy_eV": {"r²SCAN+rVV10": -1.22, "rev-vdW-DF2": -1.01, "optB88-vdW": -1.24, "HSE06-D3(BJ)": -1.23, "ωB97M-V": -1.28, "spread": "0.27 eV (22%)"}, "vibrations": "calculated", "desorption": {"log10_prefactor_per_second_at_250_C": 17.8, "log10_rate_constant_per_second": {"r²SCAN+rVV10": [4.5, 7.1, 8.8], "rev-vdW-DF2": [7.0, 9.1, 10.5], "optB88-vdW": [4.4, 7.0, 8.7], "HSE06-D3(BJ)": [4.5, 7.0, 8.7], "ωB97M-V": [3.9, 6.5, 8.3], "spread": [3.1, 2.6, 2.2]}}}, "fastest_reaction_by_r²SCAN+rVV10_at_250_C": {"equation": "butanal → C₄H₇O* + H*, as an enolate", "doubts": ["Some of these results are doubtful; see the notes after them."], "sort": "loss of a proton from the carbon next to its C=O", "lengths_at_its_top_Å": {"C–H, parting": 1.37, "H–O, forming": 1.28, "O–Hf, forming": 2.19}, "bader_charge_of_the_gas's_atoms_at_its_end_e": -0.1, "reaction_energy_eV": {"r²SCAN+rVV10": -0.99, "rev-vdW-DF2": -0.76, "optB88-vdW": -0.91, "HSE06-D3(BJ)": -1.02, "ωB97M-V": -0.86, "spread": "0.26 eV (26%)"}, "vibrations": "calculated", "log10_prefactor_per_second_at_250_C": 12.6, "notes_on_the_results": {"doubts": ["By r²SCAN+rVV10 at 250 °C its product mostly falls back, so its rate rests on the assumed further step, and would be higher if that is quicker.", "Its reaction energy is that of a lower form of the product, to which no way was calculated."]}}, "other_reactions": [{"equation": "butanal → butanal*, bound by its C and its O", "r²SCAN+rVV10": {"reaction_energy_eV": -0.92}, "notes_on_the_results": {"doubts": ["At 250 °C its product mostly falls back."]}}, {"equation": "O–H* + butanal → O–(butanal·H)*", "r²SCAN+rVV10": {"reaction_energy_eV": -0.75}, "notes_on_the_results": {"doubts": ["At 250 °C its product mostly falls back.", "A neighbouring proton served, and at the path's end its group hasn't got the reacting group's own in return."]}}]}}, "inhibitor_layers": {"Ru(0001)": {"form": "a layer of C₄H₇O from butanal, held by C–Ru and O–Ru bonds (butanal → C₄H₇O* + ½ H₂)", "molecules_in_the_cell": 6, "molecules_per_nm2": 3.8, "height_Å": 4.8, "bonds_to_the_face": {"C–Ru": {"for_each_molecule": 3.0, "mean_Å": 2.32}, "O–Ru": {"for_each_molecule": 1.5, "mean_Å": 2.18}}, "share_of_the_face_hidden_from_above": 0.96, "widest_opening_from_above_Å": 0.7, "widest_opening_with_one_missing_Å": 2.8, "energy_of_adding_the_first_eV": {"r²SCAN+rVV10": -1.62, "rev-vdW-DF2": -1.35, "optB88-vdW": -1.27, "spread": "0.35 eV (22%)"}, "loss_by_H₂O": {"equation": "C₄H₇O* + H₂O → butanal + OH*", "doubts": ["Some of these results are doubtful; see the notes after them."], "reaction_energy_with_the_by_product_in_the_gas_eV": {"rev-vdW-DF2": 0.55, "optB88-vdW": 0.58}, "vibrations": "calculated", "log10_rate_per_molecule_per_second": {"optB88-vdW": [-0.5]}, "notes_on_the_results": {"doubts": ["This is of H₂O's binding. The face has rearranged under the bound molecule, in that 1 of its Ru–O bonds parted. The binding includes that, and no barrier to it was searched for.", "The layer is crowded, in that its weakest molecule gains 0.3 eV less than a lone one in r²SCAN+rVV10. Any one molecule's loss can relieve that, so a fast loss may only thin the layer."]}}}, "HfO₂": {"no_layer": "No layer was built, since by r²SCAN+rVV10 the whole molecule leaves within a second even at 100 °C, and no reaction that was found would leave a lasting product within an hour at 1 kPa and up to 400 °C."}}, "precursor_on_a_full_layer": {"Ru(0001)": {"cell": "1.57 nm², with 172 atoms in the slab and its layer, 2×2 k-points and a cutoff of 540 eV", "whole_molecule": {"held_by": "no bond or hydrogen bond, going by distances", "shortest_distances_Å": {"its I to an inhibitor's O": 3.46}, "height_of_its_Hf_above_the_undisturbed_layer's_highest_heavy_atom_Å": 2.5, "bader_charge_of_the_bound_molecule_e": 0.04, "binding_energy_eV": {"r²SCAN+rVV10": -0.63, "rev-vdW-DF2": -0.54, "optB88-vdW": -0.75, "spread": "0.21 eV (33%)"}, "vibrations": "estimated", "desorption": {"log10_prefactor_per_second_at_250_C": 17.8, "log10_rate_constant_per_second": {"r²SCAN+rVV10": [11.6, 12.8, "at once"], "rev-vdW-DF2": [12.7, "at once", "at once"], "optB88-vdW": [10.2, 11.7, 12.6], "spread": [2.5, null, null]}}}, "notes_on_the_results": {"doubts": ["The whole precursor binds more strongly once it has entered between the inhibitors, which is listed as a reaction."]}}}, "precursor_on_a_layer_with_one_molecule_missing": {"Ru(0001)": {"cell": "1.57 nm², with 160 atoms in the slab and its layer, 2×2 k-points and a cutoff of 540 eV", "not_searched": ["No further reaction was searched, since in the learned potential the precursor reacts freely with the face itself."], "whole_molecule": {"held_by": "bonding of its Hf to an inhibitor's O and bonding of its I to the face's Ru", "shortest_distances_Å": {"its I to the face's Ru": 2.67, "its Hf to an inhibitor's O": 1.98}, "height_of_its_Hf_above_the_undisturbed_layer's_highest_heavy_atom_Å": -0.3, "bader_charge_of_the_bound_molecule_e": 0.25, "binding_energy_eV": {"r²SCAN+rVV10": -2.57, "rev-vdW-DF2": -2.17}, "vibrations": "estimated", "desorption": {"log10_prefactor_per_second_at_250_C": 18.5, "log10_rate_constant_per_second": {"r²SCAN+rVV10": [-11.4, -5.6, -1.8], "rev-vdW-DF2": [-6.5, -1.7, 1.5], "optB88-vdW": [-8.1, -3.0, 0.5], "spread": [4.9, 3.9, 3.3]}}}}}, "comparison": {"about": "These are calculated steps on ideal slabs, and no forecast of whether or where a film grows, even where the methods agree. A rule that we built on such steps called 22 of 50 published cases of selective deposition rightly (44%), where always saying “no selectivity” gets 25. What follows comes from the same states as the rates above. The precursor's uptake is how often an empty site gains it for at least a second. Where the bound molecule stays that long, every collision is assumed to count, less any that a calculated saddle before that state turns back. Otherwise it's the collisions times the chance of its likeliest reaction that leaves its central atom there. It has a range where a product can fall back or carry that atom off, or where the whole molecule, if it ignored its neighbours, would fill most sites but leaves within a second, as the further step that uses that state up takes a second or no time. Where r²SCAN+rVV10 has a by-product leave within that second, its calculated exit is the further step, and gives no range. By our own criterion the inhibitor stays where a lone molecule takes the layer's form within 100 s at 100 Pa, and then can't return to the gas within a second. A form that loses an H to a metal, or an acidic one to a bare metallic nitride's N or a metal's adsorbed O (whose hop to the metal is assumed), stays instead unless it's over 0.2 eV uphill in free energy, with that H adsorbed or gone as H₂ at 0.1 Pa, and always where we lack the H's energy. The layer is then taken to be complete, unless heat removes one of its molecules, or takes one over the top of a scission on a metal (other than a β hydrogen's), within a second, which may only thin it, and the precursor then has no rate. Nor has it where a form that wouldn't last crosses such a top, or loses one of two fragments other than H, sooner than it returns to the gas. Otherwise, where no form stays the surface is taken to be clean, though a few molecules may still break there, and where only another form does, whose layer wasn't calculated, the precursor has no rate. A layer is full by our own cut-off on what a further molecule gains, and a missing molecule's site is as it was before the inhibitor came. Further bonds, cross-links and reactions of a molecule's leftover ligands are left out, and only a few sorts of loss were searched. A form that has given off a by-product is assumed not to return, though on a hydroxylated oxide it might, by taking a neighbouring OH's proton.", "the_inhibitor's_fate": {"Ru(0001)": {"note": "These leave out its decomposition, which has no calculated rate.", "r²SCAN+rVV10": ["stays unless it decomposes", "stays unless it decomposes", "stays unless it decomposes"], "rev-vdW-DF2": ["stays unless it decomposes", "stays unless it decomposes", "stays unless it decomposes"], "optB88-vdW": ["stays unless it decomposes", "stays unless it decomposes", "stays unless it decomposes"]}, "HfO₂": {"r²SCAN+rVV10": ["doesn't stay", "doesn't stay", "doesn't stay"], "rev-vdW-DF2": ["doesn't stay", "doesn't stay", "doesn't stay"], "optB88-vdW": ["doesn't stay", "doesn't stay", "doesn't stay"], "HSE06-D3(BJ)": ["doesn't stay", "doesn't stay", "doesn't stay"], "ωB97M-V": ["doesn't stay", "doesn't stay", "doesn't stay"]}}, "log10_of_the_precursor's_uptake_on_Ru(0001)_over_that_on_HfO₂": {"without the inhibitor": {"r²SCAN+rVV10": [0.0, 0.0, 0.0], "rev-vdW-DF2": [0.0, 0.0, 0.0], "optB88-vdW": [0.0, 0.0, 0.0], "spread": [0.0, 0.0, 0.0]}}, "at_250_C": {"without the inhibitor": "By r²SCAN+rVV10, on Ru(0001) the precursor binds by 5.7 eV and stays, and is assumed to be taken up at every collision, which is an upper limit, as any barrier on its way in is left out. On HfO₂ the precursor binds by 2.9 eV and stays, and is assumed to be taken up at every collision, which is an upper limit, as any barrier on its way in is left out. Its calculated uptake is within tenfold on the two by all 3 methods. It's over 1 s⁻¹ on both by all 3 methods."}}}